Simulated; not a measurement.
{"formula": "NdY3S6", "space_group": "P2_1/m", "property": "refractive index and optical absorption", "method": {"name": "r²SCAN by independent particles, moved to HSE06's gap, without excitons, local fields, phonons or spin–orbit coupling", "program": "our DFT code"}, "notes": ["The 4f electrons of Nd are held in the core, so every transition from or to them is missing, and the real crystal can absorb light below these onsets.", "The onsets share the error of HSE06's gap. In our tests on six semiconductors with 4f electrons in the core, HSE06's gap was narrower than the measured one, mostly an edge of absorption, by 0.35 eV on average and by up to 0.6.", "The remaining notes are on the crystal's structure and ground state.", "Nd is calculated as trivalent, with its 4f electrons held in the core, so their moment and levels are left out. Its PAW file is pslibrary's, regenerated with an added f projector that was set by agreement with VASP.", "The gap in r²SCAN is typically 20 to 30% too narrow, by our tests."], "caution": "Some of these results are doubtful; see the notes after them.", "structure": {"cell": {"a": 11.082, "b": 3.991, "c": 11.357, "beta": 108.71}, "sites": [["Nd", "2e", 0.0484, 0.25, 0.194], ["Y", "2e", 0.1615, 0.25, 0.5862], ["Y", "2e", 0.4394, 0.25, 0.3323], ["Y", "2e", 0.6809, 0.25, 0.0024], ["S", "2e", 0.1164, 0.25, 0.9628], ["S", "2e", 0.3957, 0.25, 0.5596], ["S", "2e", 0.4773, 0.25, 0.1116], ["S", "2e", 0.7371, 0.25, 0.7731], ["S", "2e", 0.8048, 0.25, 0.2513], ["S", "2e", 0.9181, 0.25, 0.5947]], "relaxed_in": "r²SCAN", "starting_structure": "a calculated one from the Materials Project"}, "values": {"refractive_index_at_long_wavelengths": 2.48, "electronic_permittivity": 6.14, "refractive_index_at_589_nm": 2.65, "refractive_index_at_589_nm_by_polarisation": {"at 3° from a": 2.62, "along b": 2.65, "nearly perpendicular to the ab plane": 2.66}, "birefringence_at_long_wavelengths": 0.024, "birefringence_at_589_nm": 0.035, "abbe_number": null, "onset_of_direct_absorption_at_1_per_μm_eV": 2.52, "onset_above_band_gap_eV": 0.66, "onset_of_direct_absorption_at_10_per_μm_eV": 3.77, "direct_absorption_at_589_nm_per_μm": 0.03, "efficiency_of_an_ideal_solar_cell_0.5_μm_thick_by_direct_absorption_percent": 9.4}, "ground_state": {"method": "r²SCAN", "program": "our DFT code", "energy_above_hull_meV_per_atom": 0, "magnetic_order_without_4f_moments": "none"}, "notes_on_the_results": {"notes": ["Every transition is moved up by 0.48 eV, which makes the least direct gap 1.86 eV, as in HSE06. That is also its band gap.", "The transition across r²SCAN's least direct gap, at Γ, is forbidden or nearly so: its Kane energy 2|p|²/m is under 0.01 eV. The first transition at that point whose mean Kane energy is 1 eV or more lies 1.39 eV higher.", "Direct absorption that is under 1 per μm, but can still matter in a thick piece, begins at the least direct gap of 1.86 eV.", "Some polarisation reaches 1 per μm at 2.41 eV, and at 2.63 eV all of them do, a spread of 0.22 eV. The first polarisation lies at 26° from c and the last along b, 90° apart.", "Up to 9 eV, the mean ε₂, smoothed, has a peak of 9.1 at 6.9 eV.", "Light of 589 nm lies above the direct gap, so the index there is the real part of a complex one, which we haven't tested and which can change fast with the wavelength. The mean index rises by 0.1641 from 656 to 486 nm, for an Abbe number of 10.0, which doesn't count, since the crystal absorbs at or near those wavelengths.", "Sunlight (AM1.5G) offers 18.0 mA/cm² above the band gap of 1.86 eV, of which a film 500 nm thick on a mirror, with no reflection at its front, absorbs 6.6. With only the radiative loss of a perfect absorber with that gap, a film's efficiency would be 9.4%."], "on_the_method": {"known_error": "We have no test with 4f electrons held in the core, and in our tests on 54 other crystals with direct gaps over 1.2 eV, it missed the refractive index measured below the gap by 3% on average."}}, "run_times": {"this_property": ["Our DFT code, HSE06 single point with band energies (20 atoms, 36 k-points, bands at 3 k-points): 20 min on 32 vCPUs (AMD EPYC).", "Our DFT code, r²SCAN single point with independent-particle optics, 2 runs (20 atoms, 40 k-points): 25 s (1 k-point for the optics, 70 empty bands) and 10 min (128 empty bands) on 4 vCPUs (AMD EPYC).", "Together these used 11 vCPU-hours."]}}